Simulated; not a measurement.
{"formula": "SnP2O7", "space_group": "P-1", "property": "Raman spectrum", "method": {"name": "harmonic modes at Γ, from force constants, Born charges and Raman tensors by perturbation theory in r²SCAN, with Placzek's formula for a powder's areas at 532 nm and 300 K, off resonance", "program": "The DFT code, with our own scripts for the modes, their symmetries and their areas", "known_error": "In our tests on 40 insulators, half of 110 measured Raman lines were met within 1.4%, and nine in ten within 7%; the line of largest area was the one that is measured strongest in 8 of 10 crystals (whose spectra we took from memory), and no efficiency was set against a measured one."}, "notes": ["Strongest means of largest area. Widths aren't calculated, and a narrow line may stand taller.", "Only a few kinds of bond are examined in naming a mode's motion, so it may also stretch others.", "The values leave out spin–orbit coupling.", "The remaining notes are on the crystal's structure and ground state.", "The gap in r²SCAN is typically 20 to 30% too narrow, by our tests."], "structure": {"cell": {"a": 5.116, "b": 6.764, "c": 8.415, "alpha": 68.66, "beta": 88.81, "gamma": 88.8}, "sites": [["Sn", "2i", 0.2419, 0.2104, 0.2312], ["P", "2i", 0.2474, 0.1161, 0.6636], ["P", "2i", 0.2768, 0.4512, 0.8127], ["O", "2i", 0.0356, 0.9407, 0.2842], ["O", "2i", 0.0958, 0.6414, 0.7396], ["O", "2i", 0.1765, 0.2867, 0.9781], ["O", "2i", 0.2857, 0.344, 0.6733], ["O", "2i", 0.3099, 0.1494, 0.4804], ["O", "2i", 0.4372, 0.9623, 0.7866], ["O", "2i", 0.4439, 0.4843, 0.1746]], "relaxed_in": "r²SCAN", "starting_structure": "a calculated one from the Materials Project"}, "values": {"lines_allowed_by_symmetry": 30, "strongest_line_cm-1": 309, "strongest_line_percent_of_area": 22, "strongest_line_efficiency_1e-9_per_cm_per_sr": 49, "total_efficiency_1e-9_per_cm_per_sr": 230, "lines": [{"frequency_cm-1": 76, "symmetry": "Ag", "area_percent_of_strongest": 5, "kinetic_energy_and_motion": "O 48%, Sn 40%"}, {"frequency_cm-1": 79, "symmetry": "Ag", "area_percent_of_strongest": 24, "kinetic_energy_and_motion": "O 47%, Sn 43%"}, {"frequency_cm-1": 90, "symmetry": "Ag", "area_percent_of_strongest": 5, "kinetic_energy_and_motion": "O 75%, P 17%; turns P₂O₇ groups"}, {"frequency_cm-1": 122, "symmetry": "Ag", "area_percent_of_strongest": 6, "kinetic_energy_and_motion": "O 68%, P 18%"}, {"frequency_cm-1": 144, "symmetry": "Ag", "area_percent_of_strongest": 2, "kinetic_energy_and_motion": "O 56%, Sn 34%"}, {"frequency_cm-1": 159, "symmetry": "Ag", "area_percent_of_strongest": 4, "kinetic_energy_and_motion": "O 58%, Sn 32%"}, {"frequency_cm-1": 195, "symmetry": "Ag", "area_percent_of_strongest": 25, "kinetic_energy_and_motion": "O 79%; turns P₂O₇ groups"}, {"frequency_cm-1": 206, "symmetry": "Ag", "area_percent_of_strongest": 2, "kinetic_energy_and_motion": "O 77%, P 16%"}, {"frequency_cm-1": 261, "symmetry": "Ag", "area_percent_of_strongest": 33, "kinetic_energy_and_motion": "O 57%, Sn 31%"}, {"frequency_cm-1": 286, "symmetry": "Ag", "area_percent_of_strongest": 28, "kinetic_energy_and_motion": "O 70%, Sn 16%"}, {"frequency_cm-1": 309, "symmetry": "Ag", "area_percent_of_strongest": 100, "kinetic_energy_and_motion": "O 80%"}, {"frequency_cm-1": 347, "symmetry": "Ag", "area_percent_of_strongest": 17, "kinetic_energy_and_motion": "O 65%, Sn 20%; bends P₂O₇ groups"}, {"frequency_cm-1": 378, "symmetry": "Ag", "area_percent_of_strongest": 45, "kinetic_energy_and_motion": "O 86%; bends P₂O₇ groups"}, {"frequency_cm-1": 388, "symmetry": "Ag", "area_percent_of_strongest": 7, "kinetic_energy_and_motion": "O 90%; bends P₂O₇ groups"}, {"frequency_cm-1": 398, "symmetry": "Ag", "area_percent_of_strongest": 46, "kinetic_energy_and_motion": "O 86%; bends P₂O₇ groups"}, {"frequency_cm-1": 424, "symmetry": "Ag", "area_percent_of_strongest": "<1", "kinetic_energy_and_motion": "O 87%; bends P₂O₇ groups"}, {"frequency_cm-1": 471, "symmetry": "Ag", "area_percent_of_strongest": 7, "kinetic_energy_and_motion": "O 92%; bends P₂O₇ groups"}, {"frequency_cm-1": 502, "symmetry": "Ag", "area_percent_of_strongest": 3, "kinetic_energy_and_motion": "O 62%, P 35%; bends P₂O₇ groups"}, {"frequency_cm-1": 564, "symmetry": "Ag", "area_percent_of_strongest": 3, "kinetic_energy_and_motion": "O 71%, P 29%; bends P₂O₇ groups"}, {"frequency_cm-1": 571, "symmetry": "Ag", "area_percent_of_strongest": 2, "kinetic_energy_and_motion": "O 70%, P 30%; bends P₂O₇ groups"}, {"frequency_cm-1": 613, "symmetry": "Ag", "area_percent_of_strongest": "<1", "kinetic_energy_and_motion": "O 67%, P 26%; bends P₂O₇ groups"}, {"frequency_cm-1": 654, "symmetry": "Ag", "area_percent_of_strongest": 4, "kinetic_energy_and_motion": "O 65%, P 30%; bends P₂O₇ groups"}, {"frequency_cm-1": 747, "symmetry": "Ag", "area_percent_of_strongest": 24, "kinetic_energy_and_motion": "P 58%, O 42%; stretches P–O symmetrically"}, {"frequency_cm-1": 984, "symmetry": "Ag", "area_percent_of_strongest": 2, "kinetic_energy_and_motion": "O 81%, P 19%; stretches P–O"}, {"frequency_cm-1": 1069, "symmetry": "Ag", "area_percent_of_strongest": 22, "kinetic_energy_and_motion": "O 63%, P 37%; stretches P–O antisymmetrically"}, {"frequency_cm-1": 1077, "symmetry": "Ag", "area_percent_of_strongest": 20, "kinetic_energy_and_motion": "O 73%, P 26%; stretches P–O antisymmetrically"}, {"frequency_cm-1": 1098, "symmetry": "Ag", "area_percent_of_strongest": 6, "kinetic_energy_and_motion": "O 72%, P 28%; stretches P–O antisymmetrically"}, {"frequency_cm-1": 1124, "symmetry": "Ag", "area_percent_of_strongest": 10, "kinetic_energy_and_motion": "O 78%, P 22%; stretches P–O"}, {"frequency_cm-1": 1129, "symmetry": "Ag", "area_percent_of_strongest": 5, "kinetic_energy_and_motion": "O 70%, P 29%; stretches P–O antisymmetrically"}, {"frequency_cm-1": 1170, "symmetry": "Ag", "area_percent_of_strongest": 6, "kinetic_energy_and_motion": "O 66%, P 34%; stretches P–O antisymmetrically"}], "optical_modes_by_where_symmetry_allows_them": {"Raman": "30Ag", "infrared": "27Au"}, "mean_electronic_permittivity": 2.59}, "ground_state": {"method": "r²SCAN", "program": "dft", "energy_above_hull_meV_per_atom": 0, "magnetic_order": "none"}, "notes_on_the_results": {"notes": ["In the vibration at 309 cm⁻¹, with the largest move of an atom taken as 0.1 Å, the first-order changes of length include 0.00 to +0.02 Å for P–O (1.50 to 1.59 Å long, and changing most at 1.59) and −0.04 to +0.07 Å for Sn–O (2.02 to 2.04 Å long).", "For the three strongest lines, the sites with at least 15% of the kinetic energy are: O4 (21%) and O5 (16%) in the Ag line at 309 cm⁻¹; O7 (29%) and O2 (17%) in the Ag line at 398 cm⁻¹; O1 (21%), O3 (17%) and O6 (16%) in the Ag line at 378 cm⁻¹. An element's sites are numbered in the structure's order.", "A separate calculation of its harmonic spectrum, by frozen waves, found no imaginary mode at its own wavevectors."]}, "run_times": {"this_property": ["r²SCAN DFPT Γ-point phonons, permittivity and Born charges with their ground state (20 atoms, 45 k-points, further k-points of its own for the field's response): 62 s on 16 vCPUs (Intel Xeon).", "r²SCAN DFPT Raman tensors and χ⁽²⁾ with their ground state (20 atoms, 18 k-points, 36-point k-mesh for the density and further k-points of its own for the field's response): 57 s on 16 vCPUs (Intel Xeon).", "Together these used 32 vCPU-minutes."]}}